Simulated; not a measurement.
{"fragment": "CoCl", "formula": "CoCl", "covered_by": "Al*, 13 in the cell, or 14.3 a nm²", "face": "CoAl(110)", "about": "Part of a network of reactions for the thermal atomic layer deposition of CoAl on itself. The slab was cut from the crystal at rev-vdW-DF2's lattice (a = 2.839 Å), and is 6.2 Å thick, with its lowest 50% of atoms held and Al and Co outermost. It's the face that NiAl and RhAl have lowest in rev-vdW-DF2, and its surface energy is 5% above that of CoAl's own lowest, (210), at the middle of the film's range of chemical potentials. In rev-vdW-DF2's tests of this slab with Cl, CO and an adatom, a finer k-mesh than the energies' moved an energy of adsorption by up to 0.02 eV (0.8%), a wider cell (where the site was the same) by 0.006 eV (0.3%), and more held layers by 0.04 eV (1.9%), where the percentages are of those energies' mean size. The clean slab has no moment in rev-vdW-DF2, but r²SCAN+rVV10 has a magnetic state that is 41 meV an atom lower, which isn't used.", "method": "Plane-wave PAW DFT in our DFT code. rev-vdW-DF2 made the structures and vibrations, from starts that learned potentials proposed, and r²SCAN+rVV10, optB88-vdW and RPBE are single points on those structures. optB88-vdW is close kin to rev-vdW-DF2, so their agreement shows little. RPBE has no dispersion, so it binds large fragments too weakly, to the slab and to each other. A star marks what is adsorbed. Energies are electronic, with no zero-point energy unless they say so. PET-MAD ran with D3 dispersion. The slab is Al32Co32, with its lowest 32 atoms held, in a cell of 0.91 nm² by 25 Å, with a dipole correction. Its k-mesh is 2×2 shifted for structures and 3×3 shifted for energies, which are extrapolated from a Gaussian smearing of 0.2 eV. Each energy had a search for lower electronic states. rev-vdW-DF2's also tested for a magnet, and the other methods have spin only where it found one. In a bond or a structure the slab's atoms are marked (s) and the layer's (l), and z is from the slab's highest atom under the layer alone. Atoms count as bonded within 1.22 times the sum of their covalent radii plus 0.1 Å, and hollows of different stacking aren't told apart. Wavenumbers are with the slab held still, so by the reduced mass the stretch of a bond to one of its atoms is too low, by up to about half where that atom is much the lighter. The layer is held still too, so the stretch of a heavy atom's bond to one of its light atoms can be several times too low. The layer serves as the surface. Its atoms stay near their places in the lowest arrangement found in which all touch the slab, and none of the slab's moves by over about 1.8 Å. Each energy is taken against that layer alone. Whatever the equation names is added to the whole layer. Whether such a layer would form, or last at a process's temperature, isn't tested here.", "the_layer_alone_in_rev-vdW-DF2": {"copies_by_their_bonds": {"Al to 2 Al and 2 Co": 8, "Al to 2 Al": 3, "no bond to the slab": 2}, "contacts_of_bonding_length_between_copies": {"Al–Al": 30}}, "known_errors": ["Against 9 binding energies of H, O and small molecules on Ru, Rh and Ir, derived from measurements, the mean absolute error was 0.33 eV (29% of the mean size) in rev-vdW-DF2, 0.49 (43%) in r²SCAN+rVV10, 0.33 (29%) in optB88-vdW and 0.29 (25%) in RPBE. In rev-vdW-DF2, all of them were too strong. RPBE's error is mostly that of NH₃ and two alkanes, which it binds too weakly or not at all. In rev-vdW-DF2, 7 differences between them of over 0.2 eV (0.61 on average) were 25% off, and 100% had the right sign. So rev-vdW-DF2 missed our pass mark (0.2 eV and 25%, with differences under 50% off and 85% right in sign). Trends between faces are barely tested. No measured case had a halogen, a precursor or a large ligand, or was on Mo or a compound.", "In all 26 whole reactions that were checked against tabulated enthalpies (of metal halides, carbonyls and RuO₄), all four methods put the way from the gaseous precursor to the film too far uphill, by a mean 1.6 to 1.9 eV a molecule (47% to 57% of the mean size). Their spread doesn't show this error, and how it's shared among the steps is unknown.", "That check is of clean faces. Among spectators only two values were checked, water's binding among O on Ru and CO's barrier to burning among O on Rh (with 0.44 of a layer, against the measured 0.5), and the mean absolute error was 0.18 eV (20% of the mean size) in rev-vdW-DF2, 0.33 (37%) in r²SCAN+rVV10, 0.18 (21%) in optB88-vdW and 0.27 (30%) in RPBE. These are too few for a pass.", "A lower arrangement may exist. A fragment that is no step's reactant has seldom had such a start.", "Of 161 random states and tops on covered faces, a search twice as long from another seed found one lower by over 0.1 eV for 29 (18%), by 1.12 eV at most, and only a higher one for 25. It found one for 1 of the 2 that had none.", "In 14 random cases with no spin in the narrower cells, VASP's r²SCAN+rVV10 gave the saddles' heights over their two ends within 0.008 eV of this program's on average (1.0% of their mean size), and 0.04 eV at worst."], "search": "The learned potential PET-MAD relaxed 40 starts, and then 16 changes to the lowest. Another learned potential relaxed the lowest again, with more starts. DFT relaxed 3 of the proposed structures.", "reaction": "Co(solid) + HCl(g) → CoCl* + 0.5 H2(g)", "its_energy_eV": {"covered": {"rev-vdW-DF2": -1.19, "r²SCAN+rVV10": -0.72, "optB88-vdW": -1.45, "RPBE": -1.0, "range": "0.73 eV, 67% of their mean size (0.73 eV without RPBE)", "signs": "agree"}, "clean": {"rev-vdW-DF2": -0.55, "optB88-vdW": -0.66, "RPBE": -0.61}}, "rise_from_the_clean_face_eV": {"rev-vdW-DF2": -0.64, "optB88-vdW": -0.79, "RPBE": -0.39, "range": "0.40 eV, 66% of their mean size (0.15 eV without RPBE)", "signs": "agree"}, "in_rev-vdW-DF2": {"bonded": "Co to 5 Al; Cl to 1 Al", "bonded_on_the_clean_face": "Co to 2 Al and 2 Co", "bonds_to_the_slab_Å": {"Co1–Al(l)": [2.25, 2.27, 2.44, 2.44, 2.44], "Cl2–Al(l)": [2.27]}, "own_bonds_Å": {"Co1–Cl2": 2.3}, "bader_charge_e": "not given, as its basins were doubtful", "work_function_eV": {"the_layer_alone": 4.09, "with_it": 4.68}, "structure_Å": "Co1 0.00 0.00 3.80; Cl2 -1.19 1.00 5.50; Al(l) 0.09 -2.41 3.45; Al(l) 2.13 -0.64 3.43; Al(l) -1.68 1.71 3.40; Al(l) -0.95 -0.54 1.82; Al(l) 0.76 1.48 2.01"}, "notes": ["The solid metal has r²SCAN+rVV10's own change with spin, which is larger than rev-vdW-DF2's. So no energy against it is given in that method where the surface takes rev-vdW-DF2's."], "doubts": ["Some of these results are doubtful; see the notes after them."], "notes_on_the_results": {"doubts": ["CoCl* moves an atom of the slab or the layer by 1.01 Å, so it doesn't simply lie on the face as that was cut.", "In rev-vdW-DF2 1 of 3 starts of CoCl* didn't stay as they were. The lowest of those became Co* + Cl*, 0.81 eV below the given state, which may be short-lived.", "CoCl* on the clean face has a moment, but r²SCAN+rVV10 would make the whole slab a magnet. So that method ran without spin, and its energy includes rev-vdW-DF2's change with spin, of -0.49 eV.", "CoCl* on the clean face had the program's warning on its electronic state: lower energy magnetic state."]}, "run_times": ["a search for a fragment's layers with the learned potential PET-MAD (84 atoms): 1,540 s on 16 vCPUs (AMD EPYC).", "anneals by molecular dynamics, and relaxations with a learned potential, and not DFT (77 atoms): 107 s on one shared H100.", "relaxations with a learned potential, and not DFT, 2 runs (77 to 79 atoms): 1 to 9 s each on one shared H100.", "rev-vdW-DF2 relaxation of a slab in our DFT code, 8 runs (77 to 79 atoms): 40 to 409 s each on 16 vCPUs (AMD EPYC, Intel Xeon).", "rev-vdW-DF2 single point on a slab in our DFT code, with a search for lower electronic states, 5 runs (77 to 79 atoms): 25 to 873 s each on 16 vCPUs (AMD EPYC).", "a search for a fragment's poses with the learned potential PET-MAD (79 atoms): 152 s on 16 vCPUs (AMD EPYC).", "r²SCAN+rVV10 single point on a slab in our DFT code, with a search for lower electronic states, 2 runs (77 to 79 atoms): 115 to 143 s each on 16 vCPUs (AMD EPYC, Intel Xeon).", "optB88-vdW single point on a slab in our DFT code, with a search for lower electronic states, 2 runs (77 to 79 atoms): 26 to 29 s each on 16 vCPUs (AMD EPYC).", "RPBE single point on a slab in our DFT code, with a search for lower electronic states, 2 runs (77 to 79 atoms): 22 to 29 s each on 16 vCPUs (AMD EPYC).", "rev-vdW-DF2 force constants of an adsorbate by finite differences in our DFT code (79 atoms): 115 s on 16 vCPUs (AMD EPYC)."]}